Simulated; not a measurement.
{"formula": "CaFeAl4", "space_group": "Pmma", "property": "electric field gradients and quadrupole couplings", "method": {"name": "r²SCAN", "program": "dft", "known_error": "In our tests on 74 crystals, none a known magnet or with a U, 83 quadrupole couplings lay typically 10% from the measured ones, but small ones can be far off, and in four salts with nearly degenerate d orbitals Fe's Mössbauer splittings were mostly 1.6 to 3 times too large."}, "notes": ["The gradients are for atoms at rest. Vzz is the tensor's principal value of largest size. A coupling is the size of eQVzz/h, for the isotope's tabulated quadrupole moment Q (Stone, IAEA, INDC(NDS)-0833, 2021). A site's number counts its element's sites in the structure's order.", "The gradients are those of the magnetic state, whose order, uneven filling of the orbitals or slight distortion can give a site a gradient or an asymmetry that the structure's symmetry forbids. Where it makes a site's atoms differ, the largest is given. An NQR line leaves out the hyperfine field of that order, which would split it.", "The remaining notes are on the crystal's structure and ground state.", "r²SCAN puts the magnetic metals Cr, Fe and Co too low in energy beside many of their compounds, so one that has been made can seem unstable, most of all where that element is among its competing phases.", "r²SCAN can give a metal moments that are too large, or that the real one lacks, and can choose the wrong order."], "caution": "Some of these results are doubtful; see the notes after them.", "values": {"sites": {"Ca": {"Vzz_1e21_V_per_m2": 1.88, "asymmetry": 0.87, "isotope": "43Ca", "quadrupole_coupling_size_MHz": 1.86, "highest_NQR_line_MHz": 0.365}, "Fe": {"Vzz_1e21_V_per_m2": -3.75, "asymmetry": 0.99}, "Al1": {"Vzz_1e21_V_per_m2": -5.07, "asymmetry": 0.14, "Vzz_axis": "towards a neighbouring Fe", "isotope": "27Al", "quadrupole_coupling_size_MHz": 18.0, "highest_NQR_line_MHz": 5.37}, "Al2": {"Vzz_1e21_V_per_m2": 1.57, "asymmetry": 0.22, "Vzz_axis": "along a", "isotope": "27Al", "quadrupole_coupling_size_MHz": 5.58, "highest_NQR_line_MHz": 1.66}, "Al3": {"Vzz_1e21_V_per_m2": 1.61, "asymmetry": 0.47, "Vzz_axis": "at 87° to its shortest bond (to Fe)", "isotope": "27Al", "quadrupole_coupling_size_MHz": 5.71, "highest_NQR_line_MHz": 1.65}}}, "structure": {"cell": {"a": 7.865, "b": 3.877, "c": 6.998}, "sites": [["Ca", "2e", 0.25, 0, 0.3883], ["Fe", "2e", 0.25, 0, 0.8165], ["Al", "2a", 0, 0, 0], ["Al", "2f", 0.25, 0.5, 0.0491], ["Al", "4j", 0.0665, 0.5, 0.7048]], "relaxed_in": "r²SCAN", "starting_structure": "a calculated one from the Alexandria database"}, "ground_state": {"method": "r²SCAN", "program": "dft", "energy_above_hull_meV_per_atom": 49, "magnetic_order": "antiferromagnetic"}, "notes_on_the_results": {"notes": ["By Löwdin's projections, Al1's p orbital along the axis of Vzz holds 0.88 electrons, and the two across it 0.67 each on average; Al2's p orbital along the axis of Vzz holds 0.69 electrons, and the two across it 0.80 each on average; Al3's p orbital along the axis of Vzz holds 0.71 electrons, and the two across it 0.79 each on average. These counts move charge from anions to cations, so they compare only between sites with like neighbours, and to about 0.03 electron. In our tests such counts followed large changes of a gradient, but not always those of about 10%.", "At Ca and Fe, a coarser mesh of k-points may change the gradient by up to a quarter, or by 0.04 × 10²¹ V/m² where it is small.", "Where the asymmetry is near 1, Vzz's sign and axis say little."]}, "run_times": {"this_property": ["r²SCAN single point with electric field gradients, 2 runs (24 atoms, spin-polarised): 39 s (220 k-points) and 50 s (432 k-points) on 16 vCPUs (AMD EPYC).", "r²SCAN single point (24 atoms, 220 k-points, spin-polarised): 38 s on 16 vCPUs (AMD EPYC).", "Together these used 34 vCPU-minutes."]}}